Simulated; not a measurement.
{"property": "migration barrier of a dopant or an impurity", "host": "LaAlO3", "host_structure": "rhombohedral", "guest": "Be", "defect": "interstitial Be", "charge": 2, "unpaired_electrons": 0, "choice_of_charge": "Only this charge was tried. It needn't be the stable one at a given Fermi level.", "definition": "The highest point of the lowest path that was found on which the guest can travel without end in at least one direction, counted from the defect's lowest form (a form is a relaxed local minimum), at a fixed charge and spin. As for diffusion in equilibrium, the path needn't pass through that form, though a guest that starts there has to get out of it first. The guest may take a host atom's site while that atom stays beside it (within 3.3 Å for the lowest form, unless the path has a lower one, and about 4.7 Å on the way, or 0.3 Å more in the larger cell). It leaves out the energy to form the defect, and any trapping at others.", "method": "Plane-wave PAW DFT in our DFT code, on the host's r²SCAN lattice, with the supercell fixed and all atoms free. Forms were relaxed from many starts and joined by climbing-image elastic bands, in r²SCAN at 420 eV, in 80 sites with one mean-value k-point. The search then went on from its low forms and hops in 270 sites with the Γ point. In all it took 75 relaxations and 63 bands in r²SCAN. r²SCAN's barrier is from single points on the deciding structures, at 520 eV with one mean-value k-point. HSE06's adds to each of those the change from r²SCAN to HSE06 in the 80-site cell, where both relaxed the forms and the bands. HSE06 had no search of its own. The barrier has no spin polarisation. Single points at 420 eV, with the searches' k-points, then tested the lowest form and the highest saddle against r²SCAN's triplet and, if that lay under 2.5 eV above, against a start with opposite spins. Warnings about magnetism can come from those. A charged cell has a uniform background, and no correction, which would nearly cancel in a barrier. There is no zero-point, thermal, spin–orbit or added dispersion term.", "known_errors": "Against measured barriers of interstitials, r²SCAN missed 13 in covalent semiconductors, mostly silicon, by 0.11 eV on average (at worst 0.75 too low); 5 of H, Li and He in TiO₂, SnO₂ and In₂O₃ by 0.42 eV on average (at worst 1.15 too low); and 10 loosely measured ones, most in nitrides, by 0.43 eV on average (at worst 1.15 too low). HSE06 did about as well. None was of a halogen or in HfO₂, ZrO₂ or Al₂O₃, and a measured barrier can include trapping or be along a harder direction. The search can miss a lower form or path. A second one, with other random starts and twice the effort, moved 3 of 97 barriers by over 0.1 eV. VASP, on the same structures, came within 0.02 eV of 18 r²SCAN barriers of closed-shell defects in hosts with a gap, on average, and 0.11 at worst.", "migration_barrier_eV": {"r2SCAN": 1.05, "HSE06": 1.02}, "r2SCAN_barrier_is_for_travel": "in all three dimensions, to within about 0.05 eV", "directions": {"about": "These are r²SCAN's as relaxed, and those by extent count from form A. Directions and planes are in the conventional cell, and stand for their equivalents, which together may span more dimensions than one path does. All but the lowest had a lighter search, and so are upper bounds.", "r2SCAN_barriers_by_extent_of_travel_eV": {"along [1 2 -1]": 1.05, "in all three dimensions": 1.07}}, "path": {"about": "Structures and energies here are r²SCAN's as relaxed, before the final single points, and energies count from form A. A letter stands for all of a form's copies by symmetry, and a hop may be taken either way. Up to five of the lowest forms are listed, with those on the path. Other atoms than those named may lie well off their sites.", "forms": {"A": {"r2SCAN_energy_eV": 0.0, "is": "Be between the sites. Nearest to the guest are 3 O at 1.48 to 1.52 Å."}, "B": {"r2SCAN_energy_eV": 0.95, "is": "Be between the sites. Nearest to the guest are 3 O at 1.48 to 1.54 Å and 1 Al at 2.00 Å."}, "C": {"r2SCAN_energy_eV": 1.1, "is": "Be between the sites. Nearest to the guest are 3 O at 1.48 to 1.53 Å and 1 Al at 2.00 Å."}}, "hops": [{"hop": 1, "between": ["A", "A"], "largest_moves": "Be by 1.7 Å", "r2SCAN_energies_along_it_eV": [0.0, 0.02, 0.32, 1.05, 0.97, 0.96, 0.43, 0.0], "is_the_highest": true}, {"hop": 2, "between": ["A", "A"], "largest_moves": "Be by 1.4 Å", "r2SCAN_energies_along_it_eV": [0.0, 0.16, 0.8, 0.16, 0.0]}], "a_sequence_of_hops_that_repeats": [1, 2], "at_the_highest_saddle": "Nearest to the guest are 3 O at 1.48 to 1.64 Å and 1 Al at 2.05 Å."}, "r2SCAN_as_relaxed_by_sites_in_the_supercell_eV": {"80": 1.07, "270": 1.05, "80, for the larger cell's form and saddle": 1.11}, "structures": {"about": "The cells are the host's r²SCAN ones. The atoms are those within 4.5 Å of the guest, in Å from it, as r²SCAN relaxed them. The saddle needn't lie beside the lowest form.", "space_group": "R-3c (167)", "conventional_cell_ang": [[5.368, 0.0, 0.0], [-2.684, 4.649, 0.0], [0.0, 0.0, 13.11]], "supercell_ang": [[-8.052, -4.649, 13.11], [-8.052, 4.649, -13.11], [0.0, -9.297, -13.11]], "lowest_form": ["Be 0.00 0.00 0.00", "O -1.09 -0.58 0.82", "O 0.40 -0.85 -1.18", "O 0.48 1.36 0.48", "Al -0.91 1.09 1.88", "Al -0.91 -2.14 -0.38", "La -1.08 1.30 -1.78", "La 2.20 -0.64 0.89", "O 0.56 -2.72 0.71", "O 2.10 1.17 -1.63", "O 0.45 0.18 2.89", "O -2.14 1.92 0.69", "O -2.25 -1.35 -1.48", "Al 1.84 -0.43 -2.54", "Al 1.84 2.56 -0.43", "O 0.41 3.28 -1.49", "O 3.11 -1.34 -1.42", "La -0.84 -2.07 2.93", "O 0.50 0.39 -3.64", "La -3.60 -0.49 0.70", "O -2.25 0.48 2.98", "O 3.20 1.84 0.71", "O -2.14 -3.04 0.63", "O -0.63 -3.50 -1.58", "O -0.62 2.66 2.78", "O -3.45 1.10 -1.54", "O 2.03 -2.04 2.89", "O -2.17 0.17 -3.72", "La -0.89 -2.04 -3.70", "La 1.87 -3.62 -1.47", "La -0.88 4.19 0.70", "O 3.16 0.40 2.95", "La 1.87 2.60 2.93", "O 1.58 -2.06 -3.49", "O 1.60 3.99 0.80", "Al -3.57 -0.51 -2.58", "O -2.26 3.52 -1.48", "Al -3.57 2.62 -0.38", "Al 1.84 -0.50 4.02", "Al 1.84 -3.63 1.82", "O 3.26 -2.95 0.70"], "highest_saddle": ["Be 0.00 0.00 0.00", "O -0.21 1.46 -0.10", "O -1.15 -0.97 -0.34", "O 0.18 -0.32 1.60", "Al -1.62 0.46 1.17", "O 1.13 0.14 -1.92", "La 1.75 -1.56 -0.11", "Al 1.37 1.90 -1.21", "O 2.57 1.07 0.04", "La -1.41 0.38 -2.42", "O -2.88 1.11 0.09", "La 1.38 1.92 2.09", "O -1.46 1.80 2.31", "O 0.12 -2.27 -2.36", "Al -1.28 -2.76 -1.23", "O -2.56 -0.69 2.11", "O 0.00 -3.51 -0.02", "O 2.84 -0.66 2.09", "O 0.13 2.65 -2.44", "Al 1.42 -1.23 3.16", "La -1.30 -2.82 2.08", "Al 1.34 -1.24 -3.34", "O 1.35 -2.84 2.15", "La -1.39 3.55 -0.10", "O 1.46 3.52 -0.24", "O -2.57 -1.98 -2.39", "O 2.81 -2.03 -2.34", "Al 4.05 0.33 1.01", "La -4.06 -1.22 -0.12", "O -2.68 -3.29 -0.05", "O -2.58 2.52 -2.26", "O 4.14 -1.20 -0.20", "O 1.37 0.41 4.08", "O 2.79 2.41 -2.32", "O -0.06 -0.43 -4.35"]}, "warnings_in_any_run_including_those_set_aside": {"cutoff_below_recommended": "The cutoff of 420 eV is below the recommended 500 eV.", "neb_end_point": "The last end point has a residual force of 0.234 eV/Å, so the barrier from this end point is underestimated.", "lost_moment": "An atom or the cell lost its initial magnetic moment.", "barrier_in_doubt": "The path is highest at an end point, so it has no barrier, to the accuracy of force_tolerance."}, "run_times": ["a first look at one charge, with several r²SCAN relaxations side by side, in our DFT code (81 atoms): 113 s on 16 vCPUs (AMD EPYC).", "a stretch of the search, which is many r²SCAN relaxations and elastic bands, in our DFT code, 2 runs (81 to 271 atoms): 4,256 to 4,659 s each on 16 vCPUs (AMD EPYC).", "r²SCAN single point, in our DFT code, 2 runs (81 atoms): 18 s each on 16 vCPUs (AMD EPYC).", "r²SCAN single point, at the higher cutoff and on the finer mesh, in our DFT code, 5 runs (271 atoms): 81 to 117 s each on 16 vCPUs (AMD EPYC).", "relaxations in r²SCAN and then in HSE06, in our DFT code (81 atoms): 75 s on 16 vCPUs (AMD EPYC).", "elastic bands in r²SCAN and then in HSE06, with their ends' relaxations, in our DFT code, 4 runs (81 atoms): 326 to 580 s each on 16 vCPUs (AMD EPYC).", "HSE06 single point, in our DFT code (81 atoms): 53 s on 16 vCPUs (AMD EPYC).", "r²SCAN single points that test a closed shell against spin-polarised states, in our DFT code, 3 runs (81 to 271 atoms): 47 to 229 s each on 16 vCPUs (AMD EPYC)."]}